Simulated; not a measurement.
{"formula": "Ba2Ir3SbO12", "space_group": "C2", "property": "effective masses", "method": {"name": "r²SCAN without spin–orbit coupling or phonons, as the bare bands' conductivity masses, averaged over each edge's carriers at 300 K", "program": "The DFT code and BoltzTraP2 26.3.1", "known_error": "We have no test on magnets or on bands as narrow as its holes', whose masses depend strongly on the functional, and whose real carriers often hop as small polarons."}, "notes": ["A carrier's mass is the harmonic mean over directions.", "The distance to the next band is the least at one k-point, among the states within 0.1 eV of the edge.", "The moments are held in their order, which a real crystal may have lost at 300 K. Another order, even of nearly the same energy, can halve or double a heavy mass.", "The remaining notes are on the crystal's structure and ground state.", "A non-collinear magnetic order, of which none was calculated, may be lower.", "The ground state's band edges weren't searched for again with spin–orbit coupling, so its gap with that may be too wide. The ground state's two gaps alone don't show whether spin–orbit coupling has inverted the bands.", "With spin–orbit coupling a gap in r²SCAN is usually too narrow, unless the bands are inverted, so it needn't be nearer the real one than the gap without.", "The magnetic orders were compared without spin–orbit coupling, which is strong on Ir, and can change which is lowest.", "r²SCAN can choose the wrong magnetic order, or give one to a crystal that really has none."], "caution": "Some of these results are doubtful; see the notes after them.", "structure": {"cell": {"a": 12.219, "b": 7.078, "c": 7.194, "beta": 125.01}, "sites": [["Ba", "4c", 0.1151, 0, 0.3612], ["Ir", "2a", 0, 0.4411, 0], ["Ir", "4c", 0.2482, 0.6871, 0.9985], ["Sb", "2b", 0, 0.4426, 0.5], ["O", "4c", 0.0837, 0.4238, 0.3291], ["O", "4c", 0.1171, 0.6477, 0.0585], ["O", "4c", 0.1181, 0.229, 0.0616], ["O", "4c", 0.1224, 0.2279, 0.6736], ["O", "4c", 0.1312, 0.6448, 0.6685], ["O", "4c", 0.1746, 0.9381, 0.9226]], "relaxed_in": "r²SCAN", "starting_structure": "a calculated one from the Alexandria database"}, "values": {"electron_mass_mₑ": 1.5, "electron_masses_by_direction_mₑ": {"at 5° from a": 1.0, "along b": 1.6, "at 5° from the normal to the ab plane": 2.3}, "electron_density_of_states_mass_mₑ": 1.3, "effective_density_of_conduction_states_at_300_K_per_cm3": 3.9e+19, "distance_to_the_next_conduction_band_of_its_spin_eV": 0.19, "hole_mass_mₑ": 6.9, "hole_masses_by_direction_mₑ": {"along b": 4.2, "at 3° from a": 6.7, "at 3° from the normal to the ab plane": 22}, "hole_density_of_states_mass_mₑ": 11, "effective_density_of_valence_states_at_300_K_per_cm3": 9.1e+20, "distance_to_the_next_valence_band_of_its_spin_eV": 0.0}, "ground_state": {"method": "r²SCAN", "program": "dft", "energy_above_hull_meV_per_atom": 72, "magnetic_order": "antiferromagnetic"}, "notes_on_the_results": {"notes": ["Spin–orbit coupling, which is left out, takes much of r²SCAN's gap, so the real masses may be far from these, and even several times lighter.", "The gap of these bands, 0.17 eV, is well under HSE06's, 1.30, but HSE06 can overstate the gaps of such compounds, so either may be the nearer.", "The real crystal may be a metal, without these band edges.", "The magnetic cell is twice as large as the crystal's primitive cell. That folds the bands, so the next band can be the same one, brought from another wavevector.", "The remaining notes are on the crystal's structure and ground state.", "The crystal's relaxation began in space group R-3m with 18 atoms in the primitive cell, and didn't keep that symmetry.", "Without a U, the gap in r²SCAN of a compound with moments on an open d shell can be several times too narrow.", "By the formula's charges, its Ir has four 5d electrons, and in an octahedron spin–orbit coupling usually leaves such an ion with no moment (J = 0). So the real crystal may well have no moments on Ir, and no order of them. In our tests K₂OsBr₆ and Ba₂YIrO₆ kept their moments even with the coupling, though both are really non-magnetic (Warzanowski et al., doi:10.1103/PhysRevB.108.125120, 2023; and Hammerath et al., arXiv:1707.06027, 2017)."]}, "run_times": {"this_property": ["r²SCAN single point with band energies, 6 runs (36 atoms, 81 k-points, spin-polarised): from 62 s (bands at 1 k-point) to 12 min (bands at 320 k-points) on 16 vCPUs (Intel Xeon), summing to 35 min.", "BoltzTraP2, band interpolation and Boltzmann transport (36 atoms, 24 bands, 486 irreducible k-points): 7 s on 4 vCPUs (Intel Xeon).", "Together these used 9.4 vCPU-hours."]}}